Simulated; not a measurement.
{"formula": "Sr4PdPt", "space_group": "P4/mmm", "property": "orbital make-up of the electronic states", "method": {"name": "r²SCAN, with Löwdin's projections of the states", "program": "our DFT code", "known_error": "In our tests on 61 crystals, our DFT code and VASP agreed within 0.05 eV on a centre and 1 point on a share nine times in ten, but another choice of orbitals often changes a share by 10 to 60% of itself, and typically moves a centre by 0.1 eV, or by 0.3 for an early metal's d and 0.7 for a metal's p."}, "notes": ["Our DFT code projects the states on free atoms' orbitals, made orthogonal by Löwdin's method, and our own script averages over energy, so counts and shares are approximate.", "A shell's centre is the mean energy of the middle 80% of its filled states, over all its element's atoms, and its marks are the means around their 10% and 90% points. Its count includes its share of the bonds, so a formally empty shell has one too.", "Energies are from the Fermi level, and states are counted down to −12 eV. A shell may have gaps between its marks, so its centre is a mean and needn't be a level. Weight in a distant band can pull a mark far out, and the centre too.", "Densities of states are of both spins, and are converged to about 5%, except beside narrow peaks and in dips. Those at the Fermi level are averaged over about 0.1 eV, so beside a steep edge they take in its tail.", "The rest of the states lies in shells that aren't named, such as most elements' outer s, or in no orbital, as between the atoms. Most metals' empty p shells aren't projected on, so their neighbours' counts and shares take in part of that weight.", "The empty d shell of Sr is projected on for the shares, and not for the counts.", "The d shell of Sr is wide enough to take in part of the neighbours' states, so its weight at the Fermi level can be too high.", "These states are calculated without spin–orbit coupling, which would split Pt 5d."], "structure": {"cell": {"a": 5.231, "c": 7.405}, "sites": [["Sr", "4i", 0, 0.5, 0.2531], ["Pd", "1a", 0, 0, 0], ["Pt", "1d", 0.5, 0.5, 0.5]], "relaxed_in": "r²SCAN", "starting_structure": "a calculated one from the Alexandria database"}, "values": {"filled_shells": {"Pd 4d": {"electrons_per_atom": 9.8, "centre_eV": -2.82, "lower_mark_eV": -3.0, "upper_mark_eV": -2.7}, "Pt 5d": {"electrons_per_atom": 9.6, "centre_eV": -2.92, "lower_mark_eV": -3.1, "upper_mark_eV": -2.8}}, "states_at_the_fermi_level_per_eV_per_atom": 0.15, "mean_states_per_eV_per_atom_in_ranges_from_the_fermi_level": {"−1.5 to 0 eV": 0.44, "−0.3 to 0 eV": 0.11, "0 to 0.3 eV": 0.28, "0 to 1.5 eV": 0.87}, "shares_at_the_fermi_level_percent": {"Sr 4d": 62, "Pt 5d": 2, "Pd 4d": 2, "the rest": 34}, "states_at_the_fermi_level_per_eV_per_atom_of_its_element": {"Sr 4d": 0.14, "Pd 4d": 0.019, "Pt 5d": 0.021}}, "ground_state": {"method": "r²SCAN", "program": "our DFT code", "energy_above_hull_meV_per_atom": 28, "magnetic_order": "none"}, "notes_on_the_results": {"notes": ["Within 1.5 eV of the Fermi level the density of states, per eV and atom and averaged over about 0.1 eV, is highest (1.37) at +0.80 eV. It stays above half of that from +0.48 to +1.48 eV. Unaveraged, it is under 0.002, as in a gap or a very light band, from about −2.03 to −1.38 eV.", "The remaining notes are on the crystal's structure and ground state.", "Spin–orbit coupling takes the ground state's density of states at the Fermi level from 0.15 to 0.11 per eV per atom."]}, "run_times": {"this_property": ["Our DFT code, r²SCAN single point with density of states, 2 runs (6 atoms, 245 k-points, 1,521-point k-mesh for the density of states): 31 to 33 s each on 4 vCPUs (AMD EPYC).", "Of these, the runs added for the analysis of the shells (methods run: r²SCAN) used 2.1 vCPU-minutes.", "Of these, the runs added for the analysis of the Fermi level (methods run: r²SCAN) used 2.2 vCPU-minutes.", "A calculation may also rest on runs that weren't added for it."]}}